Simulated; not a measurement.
{"formula": "Sc2Zr3Zn2", "space_group": "R3m", "property": "plasma frequency and Fermi velocity", "method": {"name": "r²SCAN", "program": "The DFT code and BoltzTraP2 26.3.1", "known_error": "In our tests on 28 metals, its plasma frequencies missed the measured ones by 13% in the median and were mostly too high, most of all in the magnets Fe and FeSn, at 1.7 and 2.6 times the measured."}, "notes": ["BoltzTraP2 interpolated the bands from 2891 irreducible k-points. The sums over the Fermi surface are at 300 K, without spin–orbit coupling. The plasma frequency is Drude's, unscreened. All electrons are taken to have one mean free path λ, which isn't calculated. Correlations that make electrons heavier are left out."], "values": {"plasma_frequency_eV": 1.39, "rms_fermi_velocity_1e5_m_per_s": 2.37, "resistivity_times_mean_free_path_1e-16_ohm_m2": 64.8, "lowest_plasma_frequency_eV": 1.05, "highest_plasma_frequency_eV": 1.53, "resistivity_times_mean_free_path_along_best_axis_1e-16_ohm_m2": 56.5, "resistivity_times_mean_free_path_along_worst_axis_1e-16_ohm_m2": 91.8}, "structure": {"cell": {"a": 4.823, "c": 21.583}, "sites": [["Sc", "3a", 0, 0, 0], ["Sc", "3a", 0, 0, 0.4255], ["Zr", "3a", 0, 0, 0.164], ["Zr", "3a", 0, 0, 0.5742], ["Zr", "3a", 0, 0, 0.8373], ["Zn", "3a", 0, 0, 0.2952], ["Zn", "3a", 0, 0, 0.7058]], "relaxed_in": "r²SCAN", "starting_structure": "a calculated one from the Open Quantum Materials Database"}, "ground_state": {"method": "r²SCAN", "program": "dft", "energy_above_hull_meV_per_atom": 62, "magnetic_order": "none"}, "notes_on_the_results": {"notes": ["The plasma frequency is 1.53 eV in the ab plane and 1.05 along c, with a root mean square of 1.39. On their own k-mesh, these sums have 0.27 states per eV and atom at the Fermi level.", "The resistivity times λ is 56.5 × 10⁻¹⁶ Ω m² in the ab plane and 91.8 along c, with a harmonic mean of 64.8."]}, "run_times": {"this_property": ["r²SCAN single point with band energies, 2 runs (7 atoms, 320 k-points): 11 s (bands at 58 k-points) and 29 s (bands at 168 k-points) on 4 vCPUs (AMD EPYC).", "r²SCAN single point with band energies, 8 runs (7 atoms, 320 k-points): from 12 s (bands at 396 k-points) to 54 s (bands at 1,445 k-points) on 16 vCPUs, summing to 2.8 min.", "BoltzTraP2, band interpolation and Boltzmann transport, 5 runs (7 atoms, 6 bands): from 4 s (58 irreducible k-points) to 60 s (2,891 irreducible k-points) on 4 vCPUs (AMD EPYC), summing to 82 s.", "Together these used 53 vCPU-minutes."]}}